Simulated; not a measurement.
{"material": "amorphous SiO₂/largely crystalline HfO₂ with an oxide layer of 75% Mo and 25% Ti", "family": "dipole layers between amorphous silica and largely crystalline hafnia", "design": {"dopant": "Mo", "codopant": "Ti", "share": 25}, "added_cations_1e14_per_cm2": {"Mo": 5.44, "Ti": 1.81}, "method": "Learned potentials made this structure. NEP89 quenched the two films, and PET-MAD relaxed them, and then, with every mass set to 25 u, melted the middle of the stack at 5000 K, held it at 3200 K for 4.5 ps, cooled it to 1400 K in 9 ps and then to 100 K, and relaxed it. r²SCAN at 500 eV (PAW, Γ point, dipole correction) then relaxed it for up to 12 steps, towards 0.12 eV/Å. Atoms tagged 0 stayed where the potentials put them, and those tagged 2 moved as one body. The undoped stacks' and crystalline oxides' values were calculated beforehand in the DFT code, with the same PAW files. A threshold shift is the vacuum step of a blank, which is the same stack with a layer of HfO₂, less this stack's.", "check_against_measurements": "This method missed its check: for six elements, differences between mean shifts were 0.32 V off, where 0.25 was allowed and predicting no change gives 0.44. That supports a large change's direction, and not its size. The other quantities are unchecked. No measured shift was compared for Mo. Measured with Ti alone, in other stacks: about +0.25 V for 1 nm of its oxide (Maeng et al., Applied Physics Letters 96, 082905, 2010).", "limits": "There is no silicon channel, gate metal or fixed charge, and the layer was put at the interface by hand. The potentials have no explicit long-range electrostatics. PET-MAD's energies favour large dipoles more than r²SCAN's do, so it probably exaggerates differences between layers. The slab's free faces can set its gap. The melt's height is fixed by an assumed volume for each oxide, which the added thickness mostly repeats.", "note": "This is one small glass. Its step scatters from glass to glass by 0.6 to 1.2 V, depending on the layer, so only the mean of many is a prediction. A state's shares are as the DFT code divides it among the atoms, and another division would give other shares.", "zero_of_the_shifts": "The blank only adds HfO₂ to HfO₂, which should shift nothing, yet its vacuum step lies 0.26 ± 0.05 V from that of the stack with no layer, for an unknown cause. So the zero of these shifts is unsure by about that much, and those from the blank were mostly more negative than the measured ones.", "threshold_shift_of_all_cells_V": {"mean": -0.298, "standard_error": 0.073, "cells": 119, "mean_from_the_stack_with_no_layer": -0.015}, "r2SCAN": {"vacuum_step_hafnia_less_silica_eV": -1.273, "slab_gap_eV": 1.96, "highest_filled_state_shares": {"O": 0.94, "Si": 0.0, "Hf": 0.04, "Ti": 0.0, "Mo": 0.01}, "lowest_empty_state_shares": {"O": 0.37, "Si": 0.0, "Hf": 0.02, "Ti": 0.01, "Mo": 0.6}, "threshold_shift_V": -0.552, "largest_force_left_eV_per_angstrom": 0.09, "dopants": {"Mo": {"effective_coordination_number": 3.79, "oxygen_bond_angstrom": 1.777, "share_of_its_oxygens_on_Si": 0.17, "share_of_its_oxygens_on_Hf": 0.42}, "Ti": {"effective_coordination_number": 4.42, "oxygen_bond_angstrom": 1.873, "share_of_its_oxygens_on_Si": 0.25, "share_of_its_oxygens_on_Hf": 0.38}}, "Si_O_Si_bridges": 45, "oxygens_on_one_Si": 6, "O_O_bonds": 0}, "structure_from_the_learned_potentials": {"cell_angstrom": [10.5, 10.5, 30.0], "elements": "O Si O O O O O O Si Si O O O Si O O O Si O O Si O O O Si Si O Si Si Si Si O O O O O O Si Si O Si O Si O O O O O Si Si O O O Si O O O Si O O Si O Si O O Si Si O O O O O Hf O O O Hf O O O O O O O O O Hf O Hf O O O O O O O Hf O O O O O Hf O Hf O O O Hf O Hf Hf Hf O O O Hf O Hf Hf O O O Hf Hf O Hf O Hf O O Hf O O O Hf O Hf Hf Hf O Hf O O Ti Mo O O O O O O O Mo O Mo O Mo O Ti O O O O O O O O O O Mo Mo O O", "tags": "110000110001111101010001101100011000100010010101110001001001010101101000212111222211222212122122111221111212222212121111211221222122111112122111111111111111111111111111111111", "positions_angstrom": [[10.236, 9.092, 12.726], [0.746, 1.225, 9.254], [7.84, 9.416, 5.635], [8.157, 5.403, 7.424], [1.144, 0.239, 5.881], [3.814, 4.537, 5.622], [6.079, 8.82, 10.293], [6.68, 0.882, 9.689], [5.002, 1.686, 6.157], [2.759, 5.348, 6.584], [5.724, 2.92, 5.411], [3.158, 10.017, 12.294], [4.221, 0.041, 9.79], [3.176, 0.484, 10.98], [4.506, 4.346, 12.19], [5.503, 7.263, 12.374], [7.448, 3.324, 8.932], [8.754, 5.112, 11.345], [1.737, 1.59, 8.003], [5.428, 3.619, 15.861], [8.158, 5.497, 5.796], [0.932, 2.723, 5.683], [3.029, 6.828, 6.003], [9.175, 5.066, 9.776], [9.304, 8.169, 11.67], [9.995, 9.21, 8.687], [9.776, 8.594, 10.174], [0.393, 3.017, 11.686], [6.322, 9.556, 6.201], [4.019, 7.942, 6.619], [8.679, 4.283, 8.474], [5.261, 5.7, 9.981], [9.323, 6.559, 11.834], [1.177, 5.092, 6.483], [6.14, 9.698, 7.818], [0.122, 8.522, 5.638], [4.226, 0.712, 14.591], [4.744, 5.787, 8.481], [5.435, 4.437, 5.866], [9.903, 0.354, 8.736], [5.617, 4.482, 11.01], [5.652, 0.36, 5.54], [0.051, 3.935, 6.261], [3.261, 3.084, 14.151], [9.838, 3.474, 7.656], [5.354, 3.125, 10.15], [8.956, 8.503, 7.674], [1.693, 0.4, 10.299], [4.236, 10.025, 13.551], [6.22, 2.306, 9.066], [4.578, 7.365, 8.055], [5.369, 8.294, 5.787], [9.338, 4.465, 5.307], [6.252, 8.63, 11.894], [8.583, 6.984, 5.396], [2.973, 9.179, 6.528], [0.256, 2.509, 10.139], [1.333, 9.26, 6.485], [5.412, 1.902, 7.702], [1.783, 3.745, 12.027], [9.041, 8.372, 6.052], [7.154, 4.785, 11.521], [1.845, 1.586, 6.384], [1.515, 4.089, 18.999], [5.596, 4.886, 7.428], [3.277, 3.272, 12.562], [5.745, 10.083, 9.358], [3.397, 1.702, 5.974], [7.841, 8.63, 12.101], [3.217, 5.222, 8.167], [0.969, 8.95, 8.042], [6.674, 5.241, 5.167], [6.475, 7.652, 24.407], [9.242, 3.984, 19.323], [10.432, 5.914, 24.78], [1.288, 6.048, 20.612], [10.232, 1.133, 17.328], [9.371, 2.375, 21.215], [2.373, 9.41, 24.827], [5.178, 9.401, 24.776], [2.692, 4.154, 23.003], [10.472, 4.166, 22.817], [4.09, 0.675, 19.29], [9.472, 9.433, 21.26], [2.374, 5.904, 24.821], [7.948, 0.656, 23.016], [6.474, 0.653, 24.403], [7.62, 9.406, 24.833], [0.218, 4.049, 20.701], [10.479, 0.657, 22.82], [9.622, 3.943, 12.072], [10.424, 2.417, 24.771], [2.698, 0.655, 23.012], [1.518, 0.671, 18.674], [5.229, 7.647, 22.818], [7.95, 7.66, 23.022], [2.915, 9.496, 19.075], [4.076, 2.475, 21.109], [9.571, 0.844, 19.227], [5.221, 4.152, 22.811], [2.368, 2.409, 24.822], [7.987, 6.278, 14.269], [5.549, 0.543, 20.759], [1.341, 9.211, 20.424], [2.886, 2.346, 19.197], [10.48, 7.671, 22.827], [8.443, 2.009, 17.344], [7.944, 4.161, 23.01], [3.812, 5.904, 23.294], [7.615, 2.406, 24.822], [9.062, 5.91, 23.306], [1.224, 4.158, 24.4], [2.904, 5.749, 19.443], [5.227, 0.648, 22.816], [3.979, 9.398, 21.044], [5.177, 5.897, 24.772], [5.403, 7.846, 20.626], [1.308, 8.324, 17.827], [10.466, 7.722, 20.798], [8.195, 5.698, 19.197], [5.173, 2.405, 24.769], [4.053, 9.623, 17.272], [2.785, 6.175, 13.441], [1.23, 7.66, 24.41], [1.225, 0.658, 24.405], [4.091, 5.801, 21.137], [3.814, 9.405, 23.299], [7.62, 5.903, 24.831], [9.058, 2.41, 23.297], [6.532, 5.977, 20.253], [10.43, 9.418, 24.791], [3.808, 2.406, 23.292], [6.63, 2.412, 20.946], [5.73, 1.41, 16.822], [6.518, 9.357, 21.196], [8.066, 2.199, 19.51], [8.414, 0.591, 13.611], [6.47, 4.154, 24.399], [0.304, 0.532, 20.718], [9.066, 9.41, 23.311], [2.699, 7.657, 23.015], [5.423, 4.072, 20.659], [1.394, 2.319, 20.745], [9.265, 5.917, 21.09], [4.144, 2.288, 15.653], [0.962, 4.676, 17.031], [9.505, 9.678, 17.227], [3.93, 8.629, 14.358], [2.522, 5.458, 17.094], [0.04, 5.037, 15.454], [5.669, 9.861, 12.767], [7.881, 6.206, 17.196], [0.291, 1.629, 12.615], [4.277, 6.896, 13.8], [6.729, 9.414, 16.326], [5.79, 10.022, 17.578], [6.804, 3.772, 18.646], [10.04, 0.259, 13.571], [5.967, 8.666, 18.81], [6.724, 2.975, 16.885], [0.086, 0.453, 15.241], [9.897, 7.428, 15.842], [4.096, 4.115, 19.154], [8.013, 3.96, 15.694], [10.405, 5.829, 17.902], [6.746, 0.656, 19.055], [3.166, 2.372, 17.142], [3.645, 7.572, 19.215], [0.6, 2.895, 16.901], [4.989, 6.089, 15.091], [10.119, 8.06, 17.451], [8.663, 5.596, 15.642], [9.232, 7.614, 19.096], [3.509, 1.93, 11.638]]}, "structure_after_r2SCAN": {"cell_angstrom": [10.5, 10.5, 30.0], "elements": "O Si O O O O O O Si Si O O O Si O O O Si O O Si O O O Si Si O Si Si Si Si O O O O O O Si Si O Si O Si O O O O O Si Si O O O Si O O O Si O O Si O Si O O Si Si O O O O O Hf O O O Hf O O O O O O O O O Hf O Hf O O O O O O O Hf O O O O O Hf O Hf O O O Hf O Hf Hf Hf O O O Hf O Hf Hf O O O Hf Hf O Hf O Hf O O Hf O O O Hf O Hf Hf Hf O Hf O O Ti Mo O O O O O O O Mo O Mo O Mo O Ti O O O O O O O O O O Mo Mo O O", "tags": "110000110001111101010001101100011000100010010101110001001001010101101000212111222211222212122122111221111212222212121111211221222122111112122111111111111111111111111111111111", "positions_angstrom": [[10.328, 8.929, 12.613], [0.746, 1.211, 9.235], [7.84, 9.416, 5.635], [8.157, 5.403, 7.424], [1.144, 0.239, 5.881], [3.814, 4.537, 5.622], [6.125, 8.759, 10.255], [6.689, 0.857, 9.692], [5.002, 1.686, 6.157], [2.759, 5.348, 6.584], [5.724, 2.92, 5.411], [3.121, 9.806, 12.127], [4.232, -0.028, 9.73], [3.176, 0.381, 10.91], [4.517, 4.277, 12.176], [5.561, 7.081, 12.284], [7.448, 3.324, 8.932], [8.768, 5.025, 11.354], [1.737, 1.59, 8.003], [5.654, 3.124, 15.539], [8.158, 5.497, 5.796], [0.932, 2.723, 5.683], [3.029, 6.828, 6.003], [9.195, 5.022, 9.785], [9.319, 8.059, 11.614], [9.995, 9.21, 8.687], [9.756, 8.539, 10.134], [0.409, 2.936, 11.664], [6.322, 9.556, 6.201], [4.019, 7.942, 6.619], [8.679, 4.283, 8.474], [5.257, 5.658, 9.976], [9.364, 6.467, 11.813], [1.177, 5.092, 6.483], [6.14, 9.698, 7.818], [0.122, 8.522, 5.638], [4.022, 0.384, 14.44], [4.744, 5.787, 8.481], [5.435, 4.437, 5.866], [9.903, 0.354, 8.736], [5.631, 4.429, 10.98], [5.652, 0.36, 5.54], [0.051, 3.935, 6.261], [3.285, 2.912, 14.083], [9.838, 3.474, 7.656], [5.34, 3.082, 10.126], [8.956, 8.503, 7.674], [1.687, 0.358, 10.253], [4.159, 9.716, 13.398], [6.235, 2.28, 9.056], [4.578, 7.365, 8.055], [5.369, 8.294, 5.787], [9.338, 4.465, 5.307], [6.275, 8.472, 11.846], [8.583, 6.984, 5.396], [2.973, 9.179, 6.528], [0.249, 2.486, 10.11], [1.333, 9.26, 6.485], [5.412, 1.902, 7.702], [1.823, 3.63, 11.962], [9.041, 8.372, 6.052], [7.168, 4.687, 11.472], [1.845, 1.586, 6.384], [1.622, 3.414, 18.717], [5.596, 4.886, 7.428], [3.299, 3.149, 12.505], [5.77, 10.044, 9.358], [3.397, 1.702, 5.974], [7.865, 8.517, 12.082], [3.217, 5.222, 8.167], [0.969, 8.95, 8.042], [6.674, 5.241, 5.167], [6.53, 6.945, 24.046], [9.333, 3.278, 18.967], [10.487, 5.207, 24.42], [1.354, 5.394, 20.23], [10.338, 0.43, 17.061], [9.428, 1.667, 20.859], [2.428, 8.703, 24.467], [5.233, 8.694, 24.416], [2.747, 3.448, 22.643], [10.528, 3.458, 22.456], [4.143, -0.003, 18.926], [9.523, 8.717, 20.901], [2.429, 5.197, 24.461], [8.003, -0.052, 22.655], [6.529, -0.054, 24.043], [7.675, 8.699, 24.473], [0.29, 3.371, 20.345], [10.534, -0.05, 22.459], [9.645, 3.856, 12.071], [10.479, 1.71, 24.41], [2.753, -0.052, 22.652], [1.58, -0.004, 18.324], [5.284, 6.94, 22.458], [8.006, 6.953, 22.662], [2.978, 8.804, 18.718], [4.132, 1.778, 20.766], [9.599, 0.081, 18.91], [5.276, 3.444, 22.45], [2.423, 1.702, 24.462], [8.098, 5.478, 13.954], [5.589, -0.143, 20.411], [1.382, 8.51, 20.043], [2.944, 1.69, 18.928], [10.536, 6.964, 22.467], [8.515, 1.276, 17.047], [8.0, 3.454, 22.65], [3.867, 5.197, 22.933], [7.67, 1.699, 24.461], [9.118, 5.203, 22.946], [1.279, 3.451, 24.04], [2.989, 5.068, 19.071], [5.282, -0.059, 22.455], [4.036, 8.716, 20.68], [5.232, 5.19, 24.412], [5.464, 7.149, 20.254], [1.415, 7.59, 17.46], [10.516, 7.015, 20.43], [8.248, 4.959, 18.813], [5.228, 1.698, 24.409], [4.11, 8.984, 16.914], [2.687, 5.947, 13.2], [1.285, 6.953, 24.05], [1.28, -0.048, 24.044], [4.17, 5.126, 20.787], [3.869, 8.698, 22.938], [7.675, 5.196, 24.471], [9.113, 1.703, 22.936], [6.604, 5.288, 19.89], [10.485, 8.711, 24.43], [3.864, 1.698, 22.932], [6.686, 1.721, 20.6], [5.743, 0.868, 16.519], [6.563, 8.664, 20.816], [8.136, 1.494, 19.181], [8.579, 0.358, 13.753], [6.525, 3.447, 24.038], [0.354, -0.185, 20.384], [9.122, 8.703, 22.95], [2.754, 6.95, 22.655], [5.51, 3.403, 20.323], [1.44, 1.611, 20.42], [9.323, 5.213, 20.71], [4.213, 1.929, 15.444], [1.139, 3.965, 16.622], [9.68, 8.97, 16.78], [3.882, 8.293, 14.134], [2.656, 4.835, 16.872], [0.299, 4.312, 15.022], [5.64, 9.677, 12.714], [7.987, 5.422, 16.795], [0.318, 1.533, 12.555], [4.219, 6.551, 13.592], [6.779, 8.894, 15.948], [5.84, 9.383, 17.254], [6.921, 3.107, 18.316], [10.193, 0.066, 13.466], [6.041, 7.979, 18.409], [6.872, 2.306, 16.544], [0.463, -0.002, 15.036], [10.033, 6.675, 15.446], [4.196, 3.429, 18.841], [8.306, 3.168, 15.332], [10.495, 5.059, 17.437], [6.78, -0.031, 18.708], [3.17, 1.957, 16.87], [3.74, 6.904, 18.865], [0.586, 2.244, 16.686], [4.821, 5.717, 14.919], [10.235, 7.333, 17.049], [8.867, 4.83, 15.296], [9.336, 6.879, 18.666], [3.556, 1.795, 11.612]]}, "run_times": ["melt and quench of 2 cells with the learned potential PET-MAD, 64 runs (174 atoms): 2,381 to 6,620 s each on 4 vCPUs (AMD EPYC, Intel Xeon).", "r²SCAN relaxation, 127 runs (174 atoms): 99 to 1,526 s each on 16 vCPUs (AMD EPYC, Intel Xeon).", "HSE06 single point, 4 runs (174 atoms): 614 to 946 s each on 16 vCPUs (AMD EPYC, Intel Xeon)."]}